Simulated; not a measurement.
{"formula": "InVO4", "space_group": "Cmcm", "property": "Raman spectrum", "method": {"name": "harmonic modes at Γ, from force constants, Born charges and Raman tensors by perturbation theory in r²SCAN, with Placzek's formula for a powder's areas at 532 nm and 300 K, off resonance", "program": "The DFT code, with our own scripts for the modes, their symmetries and their areas", "known_error": "In our tests on 40 insulators, half of 110 measured Raman lines were met within 1.4%, and nine in ten within 7%; the line of largest area was the one that is measured strongest in 8 of 10 crystals (whose spectra we took from memory), and no efficiency was set against a measured one."}, "notes": ["Strongest means of largest area. Widths aren't calculated, and a narrow line may stand taller.", "The remaining notes are on the crystal's structure and ground state.", "In our tests on thirteen oxides of pentavalent V, the gap in r²SCAN was from 13% narrower than the measured one to 30% wider, and more often wider."], "values": {"lines_allowed_by_symmetry": 15, "strongest_line_cm-1": 930, "strongest_line_percent_of_area": 33, "strongest_line_efficiency_1e-9_per_cm_per_sr": 250, "total_efficiency_1e-9_per_cm_per_sr": 780, "lines": [{"frequency_cm-1": 136, "symmetry": "B3g", "area_percent_of_strongest": 6, "kinetic_energy_and_motion": "O 57%, V 43%; shifts VO₄ groups"}, {"frequency_cm-1": 348, "symmetry": "Ag", "area_percent_of_strongest": 34, "kinetic_energy_and_motion": "O 91%; bends VO₄ groups"}, {"frequency_cm-1": 387, "symmetry": "B2g", "area_percent_of_strongest": 60, "kinetic_energy_and_motion": "O 100%; bends VO₄ groups"}, {"frequency_cm-1": 398, "symmetry": "Ag", "area_percent_of_strongest": 48, "kinetic_energy_and_motion": "O 93%; bends VO₄ groups"}, {"frequency_cm-1": 441, "symmetry": "B3g", "area_percent_of_strongest": 9, "kinetic_energy_and_motion": "O 100%; bends VO₄ groups"}, {"frequency_cm-1": 762, "symmetry": "Ag", "area_percent_of_strongest": 14, "kinetic_energy_and_motion": "O 76%, V 24%; stretches V–O antisymmetrically"}, {"frequency_cm-1": 925, "symmetry": "B3g", "area_percent_of_strongest": 21, "kinetic_energy_and_motion": "O 68%, V 32%; stretches V–O antisymmetrically"}, {"frequency_cm-1": 930, "symmetry": "Ag", "area_percent_of_strongest": 100, "kinetic_energy_and_motion": "O 91%; stretches V–O"}], "other_lines_cm-1": [163, 201, 218, 255, 368, 382, 665], "optical_modes_by_where_symmetry_allows_them": {"Raman": "5Ag + 4B1g + 2B2g + 4B3g", "infrared": "5B1u + 6B2u + 4B3u", "neither Raman nor infrared": "3Au"}, "mean_electronic_permittivity": 3.86}, "structure": {"cell": {"a": 5.745, "b": 8.523, "c": 6.645}, "sites": [["In", "4a", 0, 0, 0], ["V", "4c", 0, 0.3599, 0.25], ["O", "8f", 0, 0.248, 0.0458], ["O", "8g", 0.2431, 0.9752, 0.25]], "relaxed_in": "r²SCAN", "starting_structure": "a measured one from the Crystallography Open Database"}, "ground_state": {"method": "r²SCAN", "program": "dft", "energy_above_hull_meV_per_atom": 0, "magnetic_order": "none"}, "notes_on_the_results": {"notes": ["Of the 15 lines, 8 are described in full. What is described has about 95% of the area, and takes in the 8 strongest.", "A separate calculation of its harmonic spectrum, by frozen waves, found no imaginary mode at its own wavevectors."]}, "run_times": {"this_property": ["r²SCAN DFPT Γ-point phonons, permittivity and Born charges with their ground state (12 atoms, 60 k-points): 3.2 min on 16 vCPUs (AMD EPYC).", "r²SCAN DFPT Raman tensors and χ⁽²⁾ with their ground state (12 atoms, 3×3×3 k-mesh, 4×4×4 k-mesh for the field's response in a reduced basis): 3.0 min on 16 vCPUs (AMD EPYC).", "Together these used 99 vCPU-minutes."]}}